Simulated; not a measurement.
{"formula": "Ag2Au9Sb", "space_group": "P4/mmm", "property": "electric field gradients and quadrupole couplings", "method": {"name": "r²SCAN", "program": "dft", "known_error": "These runs use's own PAW data, which differ from the ground state's."}, "notes": ["The gradients are for atoms at rest. Vzz is the tensor's principal value of largest size. A coupling is the size of eQVzz/h, for the isotope's tabulated quadrupole moment Q (Stone, IAEA, INDC(NDS)-0833, 2021). A site's number counts its element's sites in the structure's order.", "Spin–orbit coupling is left out, which can move the gradients at and beside Au and Sb. In our tests it moved some heavy elements' by next to nothing, and Bi's in Bi₂Se₃ by over half."], "caution": "Some of these results are doubtful; see the notes after them.", "values": {"sites": {"Ag": {"Vzz_1e21_V_per_m2": 0.26, "asymmetry": 0.0}, "Au1": {"Vzz_1e21_V_per_m2": -4.47, "asymmetry": 0.0, "Vzz_axis": "along c", "isotope": "197Au", "quadrupole_coupling_size_MHz": 59.2, "highest_NQR_line_MHz": 29.6}, "Au2": {"Vzz_1e21_V_per_m2": -5.52, "asymmetry": 0.23, "Vzz_axis": "at right angles to c", "isotope": "197Au", "quadrupole_coupling_size_MHz": 73.1, "highest_NQR_line_MHz": 36.9}, "Au3": {"Vzz_1e21_V_per_m2": -4.27, "asymmetry": 0.0, "Vzz_axis": "along c", "isotope": "197Au", "quadrupole_coupling_size_MHz": 56.5, "highest_NQR_line_MHz": 28.2}, "Au4": {"Vzz_1e21_V_per_m2": -5.61, "asymmetry": 0.17, "Vzz_axis": "at right angles to c", "isotope": "197Au", "quadrupole_coupling_size_MHz": 74.2, "highest_NQR_line_MHz": 37.3}, "Sb": {"Vzz_1e21_V_per_m2": 8.54, "asymmetry": 0.0, "isotope": "121Sb", "quadrupole_coupling_size_MHz": 112, "highest_NQR_line_MHz": 33.7}}}, "structure": {"cell": {"a": 4.157, "c": 12.581}, "sites": [["Ag", "2g", 0, 0, 0.339], ["Au", "1c", 0.5, 0.5, 0], ["Au", "2e", 0, 0.5, 0.5], ["Au", "2h", 0.5, 0.5, 0.3396], ["Au", "4i", 0, 0.5, 0.1775], ["Sb", "1a", 0, 0, 0]], "relaxed_in": "r²SCAN", "starting_structure": "a calculated one from the Alexandria database"}, "ground_state": {"method": "r²SCAN", "program": "dft", "energy_above_hull_meV_per_atom": 52, "magnetic_order": "none"}, "notes_on_the_results": {"notes": ["At Au1, a coarser mesh of k-points changes the gradient by 8%.", "By Löwdin's projections in the DFT code, Au1's d orbitals hold 9.73 electrons, and dxy + dx²−y² − (dxz + dyz)/2 − dz² is −0.05, with z along the axis of Vzz; Au2's d orbitals hold 9.79 electrons, and dxy + dx²−y² − (dxz + dyz)/2 − dz² is +0.01, with z along the axis of Vzz; Au4's d orbitals hold 9.77 electrons, and dxy + dx²−y² − (dxz + dyz)/2 − dz² is −0.01, with z along the axis of Vzz. These counts move charge from anions to cations, so they compare only between sites with like neighbours, and to about 0.03 electron. A positive imbalance makes Vzz more positive, but uneven p orbitals, which aren't counted, often outweigh it.", "The gradient at Au1, Au2, Au3 and Au4 is less sure than the known error says. Those of linear gold(I) were 11 to 38% too small, and those of square-planar gold(III) up to 1.9 mm/s off, most of all where the measured one is near zero.", "At Ag and Sb, a coarser mesh of k-points may change the gradient by up to a quarter, or by 0.04 × 10²¹ V/m² where it is small."]}, "run_times": {"this_property": ["r²SCAN single point with electric field gradients (12 atoms, 864 k-points): 77 s on 4 vCPUs (Intel Xeon).", "r²SCAN single point with electric field gradients on a coarser k-mesh as a check (12 atoms, 392 k-points): 26 s on 4 vCPUs (Intel Xeon).", "r²SCAN single point (12 atoms, 392 k-points): 35 s on 4 vCPUs (Intel Xeon).", "Together these used 9.2 vCPU-minutes."]}}